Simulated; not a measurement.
{"material": "amorphous N₃₈H₃₀B₁₇Si₁₅ at 1.950 g/cm³", "nominal_atomic_percent": {"B": 17.0, "H": 30.0, "N": 38.0, "Si": 15.0}, "how_its_cells_were_made": "Learned potentials (NEPs) cooled 6 melts of about 127 atoms (starting temperature 3800 to 4000 K) at 8.2 to 35 K/ps, at the stated density. Of several coolings of each, the amorphous one of lowest energy was annealed by the learned potential PET-MAD. The amorphous ones were 6 from the NEP fitted to PBEsol. VASP, in r²SCAN+rVV10 without spin, then relaxed each glass's atoms at 0 K. Springs hindered gas molecules from forming while it was hot. The density is an input. So fast a quench leaves far more dangling bonds than a real film has, and the composition may really crystallise or unmix.", "cell": "Number 4 of 6. One cell's values scatter about the glass's.", "atoms_in_the_cell": {"B": 21, "H": 38, "N": 47, "Si": 19}, "structure": {"method": "A learned potential's quench, last relaxed in r²SCAN+rVV10 by our DFT code.", "cubic_cell_side_angstrom": 10.746, "positions_angstrom": {"B": [[6.2, 2.66, 2.43], [6.15, 9.57, 1.74], [0.2, 3.82, 9.15], [9.48, 4.18, 5.34], [2.93, 1.81, 5.3], [0.52, 8.18, 7.72], [2.12, 4.4, 2.58], [8.24, 5.83, 1.87], [8.0, 2.33, 4.74], [0.08, 9.34, 10.74], [2.94, 2.77, 0.69], [8.26, 0.48, 6.16], [9.33, 7.32, 0.4], [9.84, 1.79, 7.77], [7.59, 0.83, 1.93], [10.12, 4.98, 0.56], [6.81, 7.58, 0.54], [9.4, 9.41, 6.81], [1.55, 0.76, 10.66], [8.39, 9.54, 0.77], [0.46, 2.83, 0.73]], "H": [[6.29, 4.59, 3.27], [4.07, 3.9, 2.1], [6.66, 2.47, 10.14], [2.28, 1.35, 2.85], [9.47, 6.85, 4.98], [7.52, 4.36, 8.88], [5.21, 9.25, 4.51], [6.0, 9.53, 8.39], [4.76, 0.97, 4.79], [8.02, 4.8, 7.38], [6.03, 2.0, 7.86], [5.06, 0.41, 9.33], [5.76, 5.92, 0.34], [5.03, 5.41, 5.62], [1.0, 4.25, 2.23], [5.14, 9.0, 2.04], [10.43, 0.66, 3.88], [2.62, 7.67, 1.95], [8.64, 5.02, 5.5], [9.07, 2.87, 9.32], [2.29, 5.62, 6.24], [9.23, 8.11, 8.43], [0.88, 7.79, 5.3], [3.71, 1.8, 7.94], [1.79, 6.55, 7.72], [2.57, 9.7, 3.04], [5.35, 1.93, 2.02], [2.66, 5.22, 10.33], [5.32, 4.31, 9.28], [9.15, 6.11, 7.53], [7.91, 5.25, 3.78], [4.49, 9.27, 9.78], [4.65, 6.26, 8.64], [10.57, 5.96, 3.05], [5.81, 4.14, 0.85], [2.22, 4.25, 8.43], [7.23, 6.54, 6.38], [4.96, 8.37, 7.86]], "N": [[5.73, 3.75, 3.22], [9.96, 2.65, 8.88], [10.3, 2.27, 1.74], [0.21, 4.0, 10.7], [0.77, 8.0, 4.31], [1.53, 9.34, 7.61], [1.69, 2.08, 0.48], [0.37, 1.43, 7.07], [9.52, 8.76, 0.32], [2.18, 0.48, 5.29], [8.03, 6.8, 0.81], [9.11, 3.19, 4.23], [2.23, 3.05, 5.59], [5.58, 6.91, 0.21], [0.81, 6.79, 7.64], [4.04, 2.44, 10.55], [0.42, 10.71, 0.36], [0.1, 10.68, 3.27], [8.07, 0.84, 4.76], [4.5, 4.55, 5.56], [2.67, 6.23, 10.23], [7.06, 7.29, 5.71], [6.01, 9.65, 4.98], [7.57, 2.25, 2.21], [8.57, 8.92, 3.85], [1.68, 7.29, 1.84], [2.27, 5.31, 3.73], [2.5, 0.23, 9.73], [1.11, 8.54, 10.16], [4.3, 1.86, 4.9], [10.51, 4.2, 6.32], [8.66, 0.12, 1.29], [7.4, 4.19, 7.89], [8.06, 9.86, 6.61], [3.11, 3.73, 1.8], [9.09, 4.68, 1.59], [9.87, 8.59, 7.83], [5.9, 8.71, 7.81], [1.51, 3.53, 8.36], [8.54, 1.54, 7.14], [6.58, 10.71, 2.53], [10.39, 9.91, 5.82], [10.41, 6.38, 0.24], [3.77, 8.6, 9.55], [7.73, 6.08, 3.21], [7.01, 9.03, 0.74], [6.89, 2.91, 5.53]], "Si": [[10.26, 9.22, 4.27], [1.01, 3.01, 6.79], [8.19, 7.28, 4.39], [3.82, 1.24, 9.31], [1.12, 6.61, 3.3], [10.25, 0.59, 1.62], [6.7, 8.84, 6.34], [1.29, 7.01, 0.2], [7.19, 2.65, 7.21], [7.3, 10.22, 4.02], [9.05, 3.19, 2.48], [1.93, 0.14, 3.62], [2.82, 4.68, 5.26], [5.35, 3.25, 4.85], [5.49, 3.35, 10.39], [10.43, 5.37, 7.78], [2.27, 9.36, 9.19], [1.02, 10.68, 6.53], [4.2, 6.97, 9.85]]}}, "density": {"method": "It's an input.", "g_per_cm3": 1.95}, "pressure": {"method": "The static pressure at that density, in r²SCAN+rVV10 by our DFT code.", "known_error": "It was within 1.5 GPa of VASP's in 19 films. It depends on the quench, and isn't a prediction of a deposited film's stress.", "gpa": 0.0}, "thermal_conductivity": {"method": "Calculated by the harmonic theory of Allen and Feldman, in r²SCAN+rVV10 without spin, by our plane-wave PAW DFT code. That relaxed the cell's atoms again at its volume, to 0.003 eV/Å, and found its force constants by perturbation theory, at 500 eV and the k-point (¼, ¼, ¼). They were interpolated to 4×4×4 wavevectors, with the long-ranged forces of the Born charges. A mode's diffusivity sums its couplings to the others by the heat flux, and we gave that sum's delta function a Gaussian's standard deviation of 2 meV, which is four spacings of the lower half of the modes. The modes have Bose–Einstein statistics, and the structure is frozen at every temperature. Anharmonicity, the long free paths of sound waves, any electrons' heat and a film's interfaces are left out.", "known_error": "It failed its check, and can read far too low. For 17 films of silicon nitride, silicon and carbon at room temperature, it gave a median 0.7 of the measured value, and 0.4 to 1.0 for eight in ten. It told them apart no better than one constant does. Hydrogenated silicon came out at a third of the measured value, and a bulk diamond-like carbon at under a tenth. Three carbon films read 0.8 to 1.5 at room temperature, and 0.4 to 0.9 at 100 K.", "at_300_k_w_per_m_k": 0.766, "along_x_y_and_z_at_300_k_w_per_m_k": [0.709, 0.961, 0.627], "by_temperature_w_per_m_k": {"100 K": 0.308, "150 K": 0.463, "200 K": 0.587, "250 K": 0.686, "300 K": 0.766, "400 K": 0.882, "500 K": 0.959, "600 K": 1.01}}, "dielectric_response": {"method": "Perturbation theory in r²SCAN+rVV10 by our DFT code, on a shifted 2×2×2 mesh, with the ions' part from the harmonic modes at Γ. One soft mode can dominate that part in a cell.", "known_error": "These weren't checked against measurements, and defect levels in a quenched cell's gap can inflate them. In 16 cells the electronic constant was a median 7% above that of a method in VASP, and the static one 11%.", "electronic_dielectric_constant": 3.27, "static_dielectric_constant": 5.17, "mean_born_charges_e": {"B": 1.89, "H": 0.0, "N": -1.97, "Si": 2.8}}, "run_times": ["r²SCAN+rVV10 relaxation, perturbation theory with a field and Allen–Feldman sums in our DFT code (125 atoms): 804 s on 16 vCPUs (AMD EPYC)."]}